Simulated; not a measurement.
{"formula": "KBaCoH6", "space_group": "F-43m", "property": "Bader charges", "method": {"name": "r²SCAN, with Bader's analysis of the density", "program": "our DFT code", "known_error": "In our tests on over 100 crystals, our DFT code's and VASP's mean charges of an element differed by 0.01 e in the median, and by about 0.3 e at most, in perchlorates, where our DFT code's match a calculation with all the electrons."}, "notes": ["A Bader charge is not an oxidation state: in a salt it's usually smaller, and in an alloy it also counts how the atoms share the space.", "Our own script averages the atoms' charges, and gives any maximum of the density on a bond between two like atoms of a non-metal or metalloid to those atoms.", "The remaining notes are on the crystal's structure and ground state.", "The gap in r²SCAN is typically 20 to 30% too narrow, by our tests."], "structure": {"cell": {"a": 7.812}, "sites": [["K", "4a", 0, 0, 0], ["Ba", "4b", 0.5, 0.5, 0.5], ["Co", "4c", 0.25, 0.25, 0.25], ["H", "24g", 0.0515, 0.25, 0.25]], "relaxed_in": "r²SCAN", "starting_structure": "a calculated one, made by putting other elements into a structure from the Materials Project or the Crystallography Open Database and relaxing it with the learned potential PET-OMat"}, "values": {"mean_charges_e": {"K": 0.8, "Ba": 1.5, "Co": 0.44, "H": -0.46}, "mean_basin_volumes_Å3": {"K": 19.6, "Ba": 27.2, "Co": 11.1, "H": 10.1}}, "ground_state": {"method": "r²SCAN", "program": "our DFT code", "energy_above_hull_meV_per_atom": 0, "magnetic_order": "none"}, "run_times": {"this_property": ["Our DFT code, r²SCAN single point with Bader charges (9 atoms, 7×7×7 k-mesh): 11 s on 4 vCPUs (Intel Xeon)."]}}